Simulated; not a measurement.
{"formula": "Ba3AsS", "space_group": "P2_1/m", "property": "electric field gradients and quadrupole couplings", "method": {"name": "r²SCAN+rVV10", "program": "dft", "known_error": "In our tests on 74 crystals, none a known magnet or with a U, 83 quadrupole couplings lay typically 10% from the measured ones, but small ones can be far off, and in four salts with nearly degenerate d orbitals Fe's Mössbauer splittings were mostly 1.6 to 3 times too large."}, "notes": ["The gradients are for atoms at rest. Vzz is the tensor's principal value of largest size. A coupling is the size of eQVzz/h, for the isotope's tabulated quadrupole moment Q (Stone, IAEA, INDC(NDS)-0833, 2021). A site's number counts its element's sites in the structure's order.", "The gradients are those of the magnetic state, whose order, uneven filling of the orbitals or slight distortion can give a site a gradient or an asymmetry that the structure's symmetry forbids. Where it makes a site's atoms differ, the largest is given. An NQR line leaves out the hyperfine field of that order, which would split it.", "The remaining notes are on the crystal's structure and ground state.", "r²SCAN+rVV10 can give a metal moments that are too large, or that the real one lacks, and can choose the wrong order."], "caution": "Some of these results are doubtful; see the notes after them.", "values": {"sites": {"Ba1": {"Vzz_1e21_V_per_m2": 12.0, "asymmetry": 0.19, "isotope": "137Ba", "quadrupole_coupling_size_MHz": 68.3, "highest_NQR_line_MHz": 34.3}, "Ba2": {"Vzz_1e21_V_per_m2": -13.9, "asymmetry": 0.53, "isotope": "137Ba", "quadrupole_coupling_size_MHz": 79.5, "highest_NQR_line_MHz": 41.6}, "Ba3": {"Vzz_1e21_V_per_m2": 11.4, "asymmetry": 0.22, "isotope": "137Ba", "quadrupole_coupling_size_MHz": 65.1, "highest_NQR_line_MHz": 32.8}, "As": {"Vzz_1e21_V_per_m2": -5.52, "asymmetry": 0.23, "Vzz_axis": "along b", "isotope": "75As", "quadrupole_coupling_size_MHz": 41.5, "highest_NQR_line_MHz": 20.9}, "S": {"Vzz_1e21_V_per_m2": -0.26, "asymmetry": 0.33, "isotope": "33S", "quadrupole_coupling_size_MHz": 0.444, "highest_NQR_line_MHz": 0.226}}}, "structure": {"cell": {"a": 9.51, "b": 4.451, "c": 9.509, "beta": 104.2}, "sites": [["Ba", "2e", 0.0773, 0.25, 0.3318], ["Ba", "2e", 0.2672, 0.25, 0.015], ["Ba", "2e", 0.5949, 0.25, 0.3559], ["As", "2e", 0.6773, 0.25, 0.7181], ["S", "2e", 0.1675, 0.25, 0.6727]], "relaxed_in": "r²SCAN+rVV10", "starting_structure": "a calculated one from the Alexandria database"}, "ground_state": {"method": "r²SCAN+rVV10", "program": "dft", "energy_above_hull_meV_per_atom": 78, "magnetic_order": "ferromagnetic", "kind_of_order_is_decided_in_this_method": false}, "notes_on_the_results": {"notes": ["By Löwdin's projections, As's p orbital along the axis of Vzz holds 1.37 electrons, and the two across it 1.33 each on average. These counts move charge from anions to cations, so they compare only between sites with like neighbours, and to about 0.03 electron. In our tests an imbalance of under 0.2 electron followed the gradient poorly.", "At Ba1, Ba2, Ba3 and S, a coarser mesh of k-points may change the gradient by up to a quarter, or by 0.04 × 10²¹ V/m² where it is small.", "The remaining notes are on the crystal's structure and ground state.", "The magnetic order is undecided, since a rougher run with opposed spins, which are slight within the atomic spheres, ended near or below parallel spins and wasn't followed up."]}, "run_times": {"this_property": ["r²SCAN+rVV10 single point with electric field gradients, 2 runs (10 atoms, spin-polarised): 2.2 min (480 k-points) and 3.6 min (980 k-points) on 16 vCPUs (AMD EPYC).", "r²SCAN+rVV10 single point (10 atoms, 252 k-points, spin-polarised): 82 s on 16 vCPUs (AMD EPYC).", "Together these used 1.9 vCPU-hours."]}}